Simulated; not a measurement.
{"material": "amorphous SiO₂/largely crystalline HfO₂ with an oxide layer of Sm, at 10.9×10¹⁴ cations/cm²", "family": "thinner and thicker dipole layers between amorphous silica and largely crystalline hafnia", "design": {"dopant": "Sm", "codopant": null, "share": 50, "cations": 12}, "added_cations_1e14_per_cm2": {"Sm": 10.88}, "method": "Learned potentials made this structure. NEP89 quenched the two films, and PET-MAD relaxed them, and then, with every mass set to 25 u, melted the middle of the stack at 5000 K, held it at 3200 K for 4.5 ps, cooled it to 1400 K in 9 ps and then to 100 K, and relaxed it. r²SCAN in our DFT code at 500 eV (PAW, Γ point, dipole correction) then relaxed it for up to 12 steps, towards 0.12 eV/Å. Atoms tagged 0 stayed where the potentials put them, and those tagged 2 moved as one body. The undoped stacks' and crystalline oxides' values were calculated beforehand in our DFT code, with the same PAW files. A threshold shift is the vacuum step of a blank, which is the same stack with a layer of HfO₂, less this stack's. The learned potential is poor for open 4f shells, so it melted Y in place of Sm, and only the DFT relaxation tells the two apart. There Sm is trivalent, with its 4f electrons held in the core, so their levels are left out of the gap. The blank's layer has as many cations as this one. What HSE06 adds to the blank is taken from a blank with eight. No cell was tested for whether bonds still join the silica to the hafnia.", "check_against_measurements": "At this dose the method failed its check. With La, Al and Y, mean shifts from the blank were 0.37 V off, where predicting no shift gives 0.29, though the three came out in the measured order. From the stack with no layer, which wasn't the check's zero, they were 0.20 V off. The measured values were interpolated or scaled from other doses, and the other elements and quantities are unchecked at this one. No measured shift was compared for Sm.", "limits": "There is no silicon channel, gate metal or fixed charge, and the layer was put at the interface by hand. The potentials have no explicit long-range electrostatics. PET-MAD's energies favour large dipoles more than r²SCAN's do, so it probably exaggerates differences between layers. The slab's free faces can set its gap. The melt's height is fixed by an assumed volume for each oxide, which the added thickness mostly repeats.", "note": "This is one small glass. Its step scatters from glass to glass by 0.6 to 1.2 V, depending on the layer, so only the mean of many is a prediction. A state's shares are as our DFT code divides it among the atoms, and another division would give other shares.", "caution": "Some of these results are doubtful; see the notes after them.", "zero_of_the_shifts": "The blank only adds HfO₂ to HfO₂, which should shift nothing, yet its vacuum step lies 0.41 ± 0.05 V from that of the stack with no layer, for an unknown cause. So the zero of these shifts is unsure by about that much, and those from the blank were mostly more negative than the measured ones.", "threshold_shift_of_all_cells_V": {"mean": -0.687, "standard_error": 0.083, "cells": 125, "mean_from_the_stack_with_no_layer": -0.275}, "r2SCAN": {"vacuum_step_hafnia_less_silica_eV": 0.316, "slab_gap_eV": 3.573, "highest_filled_state_shares": {"O": 0.96, "Si": 0.0, "Hf": 0.04, "Sm": 0.0}, "lowest_empty_state_shares": {"O": 0.67, "Si": 0.12, "Hf": 0.07, "Sm": 0.14}, "threshold_shift_V": -1.786, "largest_force_left_eV_per_angstrom": 0.074, "dopants": {"Sm": {"effective_coordination_number": 5.21, "oxygen_bond_angstrom": 2.313, "share_of_its_oxygens_on_Si": 0.23, "share_of_its_oxygens_on_Hf": 0.72}}, "Si_O_Si_bridges": 43, "oxygens_on_one_Si": 10, "O_O_bonds": 0}, "structure_from_the_learned_potentials": {"cell_angstrom": [10.5, 10.5, 31.0], "elements": "O O O O O Si Si O Si Si Si O Si Si O O O Si O Si Si O O Si Si Si O O O O O Si O O O O O O O O Si O O O Si O O O O O O O O Si O O O Si Si O Si Si Si O Si O Si O O O O O Hf O O O Hf O Hf O O O O O O O Hf O O O Hf Hf O O O O Hf O O O O O O Hf Hf O Hf O Hf O O Hf O O Hf Hf O O Hf O Hf O Hf O Hf O Hf O O Hf O Hf O O Hf O O O O O O O Hf Hf O O Sm O O Sm O Sm O Sm Sm O O O Sm O O Sm O O Sm Sm Sm O O Sm O O Sm O", "tags": "101011000000111100101101001100010011001110100001010111001011010010110110211222221212112212212221212111111112222111222112211211122212121221211211111111111111111111111111111111", "positions_angstrom": [[9.674, 7.102, 10.727], [6.463, 9.793, 5.395], [7.757, 5.048, 15.201], [7.145, 3.904, 5.776], [4.558, 7.343, 10.978], [9.304, 0.684, 9.132], [5.062, 9.721, 6.233], [4.737, 3.018, 6.319], [2.286, 0.317, 6.312], [1.471, 7.931, 7.581], [6.609, 5.971, 8.668], [3.157, 4.156, 8.049], [3.434, 6.298, 11.484], [7.79, 4.503, 13.692], [1.164, 8.056, 9.177], [2.488, 7.119, 12.531], [5.326, 6.929, 8.293], [5.747, 4.28, 6.51], [0.749, 8.019, 14.184], [3.699, 2.698, 7.508], [0.034, 8.426, 10.279], [4.083, 5.201, 12.499], [3.79, 0.089, 5.676], [6.15, 7.685, 10.83], [8.681, 3.822, 6.343], [6.807, 9.943, 8.662], [9.71, 9.76, 9.798], [4.797, 8.733, 13.579], [4.597, 8.189, 6.123], [6.177, 4.528, 8.061], [0.676, 4.201, 8.687], [4.023, 2.142, 10.3], [8.748, 3.639, 7.963], [8.982, 10.395, 5.456], [0.299, 5.237, 12.481], [6.793, 6.284, 10.241], [1.889, 9.407, 7.024], [8.011, 6.479, 7.947], [9.829, 2.07, 9.893], [7.664, 0.74, 9.159], [2.196, 4.275, 9.35], [4.516, 2.015, 8.727], [5.007, 3.206, 11.078], [9.978, 0.842, 7.672], [9.97, 1.032, 6.056], [5.452, 10.163, 7.772], [8.366, 7.775, 5.633], [2.503, 2.935, 10.28], [2.732, 6.909, 7.329], [0.769, 8.92, 11.601], [0.962, 0.732, 5.448], [2.338, 9.808, 13.349], [3.965, 0.807, 11.155], [1.61, 8.459, 12.878], [9.45, 2.54, 5.696], [2.49, 1.681, 7.186], [6.892, 8.068, 12.207], [7.912, 9.303, 5.974], [6.417, 8.83, 13.571], [6.429, 8.973, 9.887], [9.066, 6.73, 6.687], [9.518, 5.713, 11.594], [4.341, 6.862, 6.984], [4.889, 5.607, 6.079], [4.861, 3.76, 12.598], [9.337, 5.275, 6.006], [9.747, 3.606, 9.231], [6.867, 7.99, 14.874], [0.046, 7.358, 7.018], [2.594, 5.572, 10.272], [9.293, 4.479, 10.51], [7.828, 9.237, 7.607], [9.517, 9.445, 24.065], [1.302, 9.662, 17.358], [0.077, 0.445, 19.485], [0.13, 0.695, 23.786], [6.848, 7.695, 25.156], [5.697, 2.445, 25.595], [4.258, 2.443, 24.076], [2.889, 9.437, 25.538], [9.78, 9.436, 21.962], [0.445, 5.946, 25.601], [1.21, 5.199, 21.35], [5.698, 5.948, 25.595], [10.39, 3.64, 19.072], [9.758, 2.298, 21.958], [6.849, 4.196, 25.161], [2.888, 5.94, 25.549], [4.373, 9.489, 21.814], [0.13, 4.194, 23.789], [9.514, 2.446, 24.068], [8.508, 7.335, 19.807], [2.852, 0.694, 23.59], [5.377, 4.193, 23.78], [2.888, 2.436, 25.554], [2.912, 0.941, 15.556], [9.516, 5.946, 24.064], [4.282, 2.555, 21.889], [0.445, 2.443, 25.605], [3.213, 5.262, 15.561], [4.134, 4.3, 19.82], [4.017, 2.701, 13.516], [9.296, 6.389, 21.459], [3.519, 10.122, 17.125], [9.383, 0.032, 17.786], [6.44, 7.837, 20.208], [1.684, 9.192, 19.299], [5.379, 7.692, 23.77], [4.26, 5.941, 24.075], [2.855, 7.681, 23.59], [8.136, 2.449, 25.533], [4.469, 7.73, 20.915], [2.765, 0.68, 18.948], [4.126, 5.965, 21.907], [1.597, 7.691, 25.175], [1.595, 4.19, 25.181], [8.105, 4.195, 23.576], [1.953, 2.325, 20.78], [2.994, 3.041, 15.433], [8.105, 0.699, 23.576], [6.846, 0.696, 25.159], [7.711, 0.918, 18.355], [0.159, 0.598, 21.528], [8.136, 9.446, 25.526], [2.886, 4.259, 21.46], [5.355, 1.093, 20.01], [3.536, 0.797, 20.993], [2.852, 4.183, 23.597], [0.446, 9.443, 25.603], [4.262, 9.442, 24.067], [6.692, 10.444, 13.567], [1.597, 0.691, 25.177], [7.909, 2.386, 16.027], [0.133, 7.696, 23.781], [5.753, 3.092, 20.358], [5.697, 9.445, 25.589], [8.137, 5.949, 25.528], [1.876, 10.015, 21.187], [8.107, 7.693, 23.574], [8.213, 8.76, 18.245], [9.292, 10.116, 15.838], [5.375, 0.695, 23.774], [6.356, 2.002, 17.099], [1.272, 2.239, 18.666], [5.706, 6.391, 16.915], [4.092, 9.031, 18.901], [0.279, 2.879, 12.669], [4.911, 3.067, 16.176], [2.574, 7.567, 20.238], [7.879, 6.837, 16.46], [6.286, 4.034, 13.266], [9.311, 3.941, 17.157], [10.143, 5.643, 16.181], [0.828, 7.367, 21.619], [6.242, 9.761, 18.967], [5.446, 0.177, 17.03], [3.38, 8.545, 16.043], [8.272, 5.672, 12.635], [4.493, 4.725, 17.625], [1.329, 3.533, 14.41], [10.443, 1.778, 17.188], [9.488, 4.205, 21.001], [7.388, 3.798, 20.891], [0.005, 8.1, 19.645], [4.188, 0.357, 13.247], [8.438, 1.077, 14.379], [0.939, 10.148, 15.134], [6.226, 3.474, 18.402], [10.447, 1.003, 13.644], [1.083, 5.777, 14.66], [8.434, 5.895, 18.52], [2.477, 3.258, 17.419], [4.595, 7.08, 15.181], [8.755, 3.188, 13.436]]}, "structure_after_r2SCAN": {"cell_angstrom": [10.5, 10.5, 31.0], "elements": "O O O O O Si Si O Si Si Si O Si Si O O O Si O Si Si O O Si Si Si O O O O O Si O O O O O O O O Si O O O Si O O O O O O O O Si O O O Si Si O Si Si Si O Si O Si O O O O O Hf O O O Hf O Hf O O O O O O O Hf O O O Hf Hf O O O O Hf O O O O O O Hf Hf O Hf O Hf O O Hf O O Hf Hf O O Hf O Hf O Hf O Hf O Hf O O Hf O Hf O O Hf O O O O O O O Hf Hf O O Sm O O Sm O Sm O Sm Sm O O O Sm O O Sm O O Sm Sm Sm O O Sm O O Sm O", "tags": "101011000000111100101101001100010011001110100001010111001011010010110110211222221212112212212221212111111112222111222112211211122212121221211211111111111111111111111111111111", "positions_angstrom": [[9.664, 7.165, 10.675], [6.463, 9.793, 5.395], [7.822, 5.164, 15.163], [7.145, 3.904, 5.776], [4.57, 7.391, 10.89], [9.281, 0.716, 9.123], [5.062, 9.721, 6.233], [4.737, 3.018, 6.319], [2.286, 0.317, 6.312], [1.471, 7.931, 7.581], [6.609, 5.971, 8.668], [3.157, 4.156, 8.049], [3.433, 6.383, 11.423], [7.833, 4.606, 13.664], [1.165, 8.086, 9.162], [2.471, 7.23, 12.416], [5.326, 6.929, 8.293], [5.747, 4.28, 6.51], [0.704, 8.137, 14.055], [3.699, 2.698, 7.508], [0.023, 8.48, 10.242], [4.097, 5.327, 12.467], [3.79, 0.089, 5.676], [6.169, 7.682, 10.799], [8.681, 3.822, 6.343], [6.807, 9.943, 8.662], [9.67, 9.785, 9.757], [4.866, 8.736, 13.409], [4.597, 8.189, 6.123], [6.177, 4.528, 8.061], [0.676, 4.201, 8.687], [4.038, 2.204, 10.305], [8.748, 3.639, 7.963], [8.982, 10.395, 5.456], [0.355, 5.333, 12.376], [6.794, 6.265, 10.233], [1.889, 9.407, 7.024], [8.011, 6.479, 7.947], [9.812, 2.097, 9.882], [7.642, 0.766, 9.13], [2.197, 4.299, 9.344], [4.516, 2.015, 8.727], [5.003, 3.321, 11.032], [9.978, 0.842, 7.672], [9.97, 1.032, 6.056], [5.452, 10.163, 7.772], [8.366, 7.775, 5.633], [2.496, 2.972, 10.284], [2.732, 6.909, 7.329], [0.764, 9.043, 11.524], [0.962, 0.732, 5.448], [2.372, 9.884, 13.266], [3.992, 0.886, 11.162], [1.61, 8.571, 12.79], [9.45, 2.54, 5.696], [2.49, 1.681, 7.186], [6.977, 8.06, 12.128], [7.912, 9.303, 5.974], [6.474, 8.883, 13.438], [6.449, 8.965, 9.86], [9.066, 6.73, 6.687], [9.542, 5.78, 11.548], [4.341, 6.862, 6.984], [4.889, 5.607, 6.079], [4.883, 3.888, 12.558], [9.337, 5.275, 6.006], [9.741, 3.632, 9.231], [6.968, 8.137, 14.769], [0.046, 7.358, 7.018], [2.607, 5.616, 10.223], [9.281, 4.538, 10.473], [7.828, 9.237, 7.607], [9.355, 9.603, 24.033], [1.389, 9.696, 17.348], [0.066, 0.549, 19.435], [-0.032, 0.854, 23.753], [6.686, 7.853, 25.124], [5.535, 2.603, 25.563], [4.096, 2.601, 24.044], [2.727, 9.595, 25.506], [9.616, 9.609, 21.896], [0.283, 6.104, 25.569], [1.171, 5.313, 21.192], [5.536, 6.107, 25.563], [10.385, 3.649, 18.982], [9.656, 2.417, 21.916], [6.687, 4.354, 25.129], [2.726, 6.098, 25.517], [4.306, 9.618, 21.772], [-0.032, 4.352, 23.756], [9.352, 2.604, 24.036], [8.541, 7.486, 19.905], [2.69, 0.852, 23.558], [5.215, 4.351, 23.747], [2.726, 2.594, 25.522], [2.972, 1.064, 15.504], [9.354, 6.104, 24.032], [4.181, 2.688, 21.885], [0.283, 2.601, 25.573], [3.239, 5.343, 15.531], [4.09, 4.448, 19.841], [4.017, 2.869, 13.476], [9.27, 6.549, 21.567], [3.567, 10.169, 17.096], [9.366, 0.138, 17.775], [6.448, 7.913, 20.279], [1.705, 9.283, 19.292], [5.217, 7.85, 23.738], [4.098, 6.1, 24.043], [2.693, 7.839, 23.557], [7.974, 2.607, 25.501], [4.508, 7.807, 21.001], [2.769, 0.751, 18.956], [4.006, 6.082, 21.918], [1.435, 7.849, 25.142], [1.433, 4.348, 25.149], [7.943, 4.353, 23.544], [1.893, 2.431, 20.739], [3.01, 3.144, 15.436], [7.943, 0.858, 23.544], [6.684, 0.854, 25.126], [7.742, 1.08, 18.334], [0.07, 0.73, 21.501], [7.974, 9.604, 25.494], [2.801, 4.355, 21.429], [5.283, 1.229, 20.038], [3.461, 0.925, 21.013], [2.69, 4.341, 23.565], [0.284, 9.601, 25.57], [4.1, 9.6, 24.035], [6.699, 10.497, 13.374], [1.435, 0.849, 25.144], [7.874, 2.49, 15.977], [-0.029, 7.854, 23.748], [5.672, 3.223, 20.375], [5.535, 9.603, 25.556], [7.975, 6.107, 25.496], [1.799, 10.116, 21.193], [7.945, 7.851, 23.541], [8.262, 8.884, 18.301], [9.255, 10.114, 15.846], [5.213, 0.853, 23.742], [6.348, 2.127, 17.089], [1.271, 2.282, 18.617], [5.814, 6.575, 16.892], [4.129, 9.106, 18.746], [0.384, 2.928, 12.557], [4.932, 3.187, 16.142], [2.681, 7.714, 20.191], [8.047, 7.099, 16.475], [6.317, 4.168, 13.208], [9.329, 4.035, 17.046], [10.163, 5.889, 16.189], [0.908, 7.506, 21.674], [6.245, 9.899, 19.051], [5.476, 0.307, 16.97], [3.43, 8.705, 15.856], [8.319, 5.768, 12.601], [4.494, 4.91, 17.641], [1.324, 3.611, 14.415], [10.515, 1.782, 17.063], [9.425, 4.36, 20.898], [7.254, 3.976, 20.935], [0.037, 8.208, 19.654], [4.254, 0.456, 13.324], [8.421, 1.126, 14.316], [0.977, 10.233, 15.137], [6.202, 3.564, 18.422], [10.459, 1.048, 13.556], [1.129, 5.914, 14.621], [8.528, 6.013, 18.663], [2.472, 3.344, 17.39], [4.692, 7.127, 15.069], [8.799, 3.302, 13.393]]}, "notes_on_the_results": {"known_limit": "Where our DFT code holds a lanthanide's 4f shell in the core, it uses pslibrary's PAW files with an added f projector. That projector was set by agreement with VASP, so a repeat in VASP isn't wholly independent. "}, "run_times": ["melt and quench of 2 cells with the learned potential PET-MAD, 64 runs (174 atoms): 2,109 to 6,602 s each on 4 vCPUs (AMD EPYC, Intel Xeon).", "r²SCAN relaxation in our DFT code, 126 runs (174 atoms): 210 to 1,578 s each on 16 vCPUs (AMD EPYC, Intel Xeon).", "HSE06 single point in our DFT code, 4 runs (174 atoms): 785 to 1,140 s each on 16 vCPUs (AMD EPYC, Intel Xeon)."]}